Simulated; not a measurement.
{"material": "Ta₂Ni on O-terminated diamond(111)", "family": "contacts to diamond", "design": {"semiconductor": "diamond", "face": "(111)", "contact": "Ta2Ni", "termination": "O"}, "name": "Ta₂Ni on O-terminated diamond(111)", "semiconductor": "diamond", "semiconductor_face": "(111)", "contact": "Ta2Ni", "contact_structure": "relaxed from COD 1524530", "contact_space_group": "I4/mcm", "spin": "none, so any magnetic order is left out", "terminating_element": "O", "segregated_element": null, "method": "Periodic cells of alternating semiconductor and contact, each with two interfaces and its own orientation of the contact, which takes the strain. The learned potential PET-MAD chose each cell's endings and arrangement. Our DFT code then relaxed all but the semiconductor's middle in r²SCAN (PAW, 480 eV). A barrier joins r²SCAN's Fermi level to the bulk's HSE06 band edges through the electrostatic potential in that middle, with spin–orbit coupling in the valence edge. It and the interface energy are means of the cell's two interfaces. The interface energy is against the bulk semiconductor and the strained contact, whose strain energy is the learned potential's, at the chemical potentials given, which are in the middle of any range that is left free, and against the pure element for any added atoms. That with no reservoir has each cell at the potentials that favour it least, of those that the two crystals allow. A relaxation has settled once its forces are under 0.12 eV/Å and the next step promises under 0.03 eV, or once they are under 0.35 eV/Å and two steps have gained under 0.03 eV.", "check_against_measurements": {"summary": "This method failed its comparison with measurements on such contacts. Against published hole barriers of 38 contacts on bare or terminated diamond, it was 0.62 eV off (root mean square), and 0.31 eV too high on average. The difference between two contacts or terminations was 0.66 eV off, which ties with the 0.67 eV of predicting none. Compounds and interface energies are unchecked. That comparison came before terminated faces were made to keep their order, and a rerun of most of those cases was no better. The calculated gap is 5.30 eV, against a measured 5.47 (as quoted by Baumann and Nemanich, Journal of Applied Physics 83, 2072, 1998). So these values are this method's, and aren't known to be a real contact's.", "properties": {}}, "notes": ["with one cell, the barrier is that of the arrangement found, and another search could give a different one", "the interface energy includes the added atoms' binding, against their own gas or crystal, so it can be negative", "every interface is clean and at 0 K; the search lets the outer 3 to 4 Å of each crystal mix, which for a reactive metal can take up most or all of the contact, as that may be only 11 Å thick", "the search is short and can miss the lowest arrangement, and the barriers have no image lowering or band bending", "the k-mesh is shifted to leave out the zone's centre, so states at a band's very edge aren't sampled; a negative barrier means that the Fermi level lies in the band, and its size is rough", "VASP supplied the band edges' small steps from the k-mesh to the true extrema, and the spin–orbit shift", "each face has one terminating atom for each of its outer atoms, and the search favoured arrangements that keep that layer on it under the contact"], "electron_barrier_eV": 3.28, "hole_barrier_eV": 2.01, "hse06_band_gap_eV": 5.3, "interface_energy_J_per_m2": -4.06, "interface_energy_with_no_reservoir_J_per_m2": -3.99, "values_are": "means over the cells", "cells_without_a_result": 0, "barrier_standard_error_eV": 0.52, "barrier_standard_error_is": "from the 0.52 eV by which such a contact's cells usually scatter", "chemical_potentials_against_the_elements_eV": {"C": 0.0, "Ta": -0.19, "Ni": -0.38}, "cells": [{"contact_face": "(112)", "contact_strains_percent": [0.7, -0.3], "area_angstrom2": 43.9, "formula": "C160Ni12O16Ta22", "electron_barrier_eV": 3.28, "hole_barrier_eV": 2.01, "interface_energy_J_per_m2": -4.06, "k_mesh": [6, 4, 1], "largest_force_eV_per_angstrom": 0.201, "relaxation_settled": true, "thickest_mixed_layer_angstrom": 0.0, "contact_atoms": 34, "contact_atoms_over_3.6_angstrom_from_the_semiconductors": 24, "structure_from_the_learned_potential": {"lattice_angstrom": [[5.035, 0.0, 0.0], [0.0, 8.722, 0.0], [-1.046, 3.587, 34.806]], "species": ["Ta", "Ta", "Ni", "Ni", "Ta", "Ta", "Ta", "Ta", "Ni", "Ni", "O", "O", "O", "O", "O", "O", "O", "O", "C", "C", "C", "C", "C", "C", "C", "C", "C", "C", "C", "C", "C", "C", "C", "C", "C", "C", "C", "C", "C", "C", "C", "C", "C", "C", "C", "C", "C", "C", "C", "C", "C", "C", "C", "C", "C", "C", "C", "C", "C", "C", "C", "C", "C", "C", "C", "C", "C", "C", "C", "C", "C", "C", "C", "C", "C", "C", "C", "C", "C", "C", "C", "C", "C", "C", "C", "C", "C", "C", "C", "C", "C", "C", "C", "C", "C", "C", "C", "C", "C", "C", "C", "C", "C", "C", "C", "C", "C", "C", "C", "C", "C", "C", "C", "C", "C", "C", "C", "C", "C", "C", "C", "C", "C", "C", "C", "C", "C", "C", "C", "C", "C", "C", "C", "C", "C", "C", "C", "C", "C", "C", "C", "C", "C", "C", "C", "C", "C", "C", "C", "C", "C", "C", "C", "C", "C", "C", "C", "C", "C", "C", "C", "C", "C", "C", "C", "C", "C", "C", "C", "C", "C", "C", "C", "C", "C", "C", "C", "C", "O", "O", "O", "O", "O", "O", "O", "O", "Ni", "Ni", "Ta", "Ta", "Ta", "Ta", "Ni", "Ni", "Ta", "Ta", "Ta", "Ta", "Ta", "Ni", "Ni", "Ta", "Ta", "Ta", "Ta", "Ni", "Ni", "Ta", "Ta", "Ta"], "cartesian_positions_angstrom": [[3.82, 7.017, -15.426], [3.801, 1.051, -15.388], [1.241, 6.274, -15.214], [1.28, 1.735, -15.17], [4.984, 3.994, -14.603], [1.302, 8.315, -13.371], [2.603, 5.605, -13.295], [2.503, 2.722, -13.26], [4.956, 1.827, -13.216], [5.014, 6.021, -13.165], [5.024, 4.364, -12.0], [2.525, 0.034, -11.969], [5.023, -0.003, -11.968], [1.333, 6.601, -11.967], [3.718, 6.564, -11.917], [2.49, 4.281, -11.89], [1.252, 2.194, -11.866], [3.739, 2.191, -11.869], [5.036, 4.366, -10.607], [2.517, 0.012, -10.563], [0.006, 0.002, -10.561], [3.772, 6.534, -10.526], [1.274, 6.555, -10.529], [2.515, 4.344, -10.488], [1.254, 2.182, -10.485], [3.781, 2.181, -10.489], [0.001, 7.267, -10.033], [1.256, 5.09, -10.034], [3.781, 0.722, -10.026], [2.522, 7.279, -10.021], [1.257, 0.724, -10.019], [3.783, 5.08, -10.024], [-0.001, 2.917, -10.006], [2.518, 2.903, -9.969], [-0.003, 7.264, -8.48], [3.776, 0.715, -8.478], [2.511, 7.267, -8.477], [1.253, 5.088, -8.481], [1.258, 0.717, -8.477], [3.778, 5.084, -8.479], [5.037, 2.919, -8.47], [2.516, 2.905, -8.45], [5.034, 1.454, -7.967], [2.516, 5.811, -7.965], [5.034, 5.811, -7.965], [2.516, 1.447, -7.959], [3.777, 3.633, -7.95], [3.773, 7.988, -7.964], [1.26, 3.636, -7.949], [1.252, 7.99, -7.96], [5.034, 1.45, -6.426], [3.782, 3.628, -6.416], [2.513, 5.813, -6.423], [2.514, 1.447, -6.424], [5.027, 5.815, -6.422], [1.26, 3.632, -6.414], [3.771, 7.993, -6.425], [1.253, 7.993, -6.422], [3.77, 6.542, -5.906], [1.254, 6.54, -5.91], [-0.007, 8.719, -5.906], [2.512, -0.004, -5.904], [5.036, 4.361, -5.904], [1.255, 2.174, -5.904], [2.523, 4.358, -5.907], [3.775, 2.172, -5.905], [3.777, 6.541, -4.366], [1.258, 6.538, -4.368], [5.034, 4.36, -4.365], [1.261, 2.18, -4.365], [2.518, 8.719, -4.362], [2.518, 4.356, -4.367], [-0.0, -0.0, -4.365], [3.777, 2.183, -4.366], [3.775, 5.087, -3.85], [1.259, 5.084, -3.849], [0.0, 7.268, -3.85], [3.777, 0.728, -3.851], [2.518, 7.265, -3.849], [1.258, 0.726, -3.85], [0.003, 2.906, -3.85], [2.517, 2.904, -3.847], [3.777, 5.088, -2.313], [1.259, 5.088, -2.313], [0.0, 7.268, -2.313], [3.777, 0.727, -2.313], [2.518, 7.268, -2.313], [1.259, 0.727, -2.313], [0.0, 2.907, -2.313], [2.518, 2.907, -2.313], [0.0, 5.814, -1.799], [2.518, 5.814, -1.799], [1.259, 7.995, -1.799], [0.0, 1.454, -1.799], [3.777, 7.995, -1.799], [2.518, 1.454, -1.799], [1.259, 3.634, -1.799], [3.777, 3.634, -1.799], [0.0, 5.814, -0.257], [2.518, 5.814, -0.257], [1.259, 7.995, -0.257], [0.0, 1.454, -0.257], [3.777, 7.995, -0.257], [2.518, 1.454, -0.257], [1.259, 3.634, -0.257], [3.777, 3.634, -0.257], [1.259, 6.541, 0.257], [3.777, 6.541, 0.257], [2.518, 8.722, 0.257], [1.259, 2.18, 0.257], [0.0, 0.0, 0.257], [3.777, 2.18, 0.257], [2.518, 4.361, 0.257], [0.0, 4.361, 0.257], [1.259, 6.541, 1.799], [3.777, 6.541, 1.799], [2.518, 8.722, 1.799], [1.259, 2.18, 1.799], [0.0, 0.0, 1.799], [3.777, 2.18, 1.799], [2.518, 4.361, 1.799], [0.0, 4.361, 1.799], [2.518, 7.268, 2.313], [0.0, 7.268, 2.313], [3.777, 0.727, 2.313], [2.518, 2.907, 2.313], [1.259, 0.727, 2.313], [0.0, 2.907, 2.313], [3.777, 5.088, 2.313], [1.259, 5.088, 2.313], [2.52, 7.27, 3.85], [0.001, 7.268, 3.852], [3.779, 0.724, 3.849], [2.519, 2.905, 3.851], [1.258, 0.725, 3.852], [0.003, 2.907, 3.848], [3.781, 5.088, 3.849], [1.257, 5.089, 3.847], [1.26, 3.635, 4.358], [3.78, 3.631, 4.361], [5.035, 1.453, 4.363], [3.778, 7.996, 4.364], [2.519, 5.815, 4.357], [0.001, 5.815, 4.366], [1.26, 7.994, 4.364], [2.521, 1.449, 4.358], [1.258, 3.632, 5.893], [3.781, 3.63, 5.897], [2.52, 5.819, 5.896], [3.779, 7.995, 5.906], [0.002, 1.45, 5.908], [5.043, 5.815, 5.906], [1.258, 7.998, 5.905], [2.519, 1.45, 5.902], [2.52, 4.362, 6.387], [0.002, 4.352, 6.413], [1.263, 6.55, 6.42], [2.519, 8.72, 6.42], [3.781, 6.544, 6.414], [1.26, 2.182, 6.42], [3.78, 2.174, 6.423], [5.034, 8.718, 6.428], [2.524, 4.365, 7.904], [0.008, 4.346, 7.948], [3.779, 6.544, 7.956], [1.263, 6.547, 7.962], [1.258, 2.188, 7.963], [2.515, 8.712, 7.96], [3.786, 2.18, 7.975], [0.002, 8.719, 7.979], [3.79, 5.085, 8.418], [1.26, 5.088, 8.42], [2.526, 2.925, 8.422], [3.764, 0.716, 8.464], [1.268, 0.737, 8.463], [5.036, 7.26, 8.499], [2.522, 7.258, 8.497], [0.008, 2.899, 8.542], [3.786, 5.076, 9.798], [1.295, 5.079, 9.801], [2.541, 2.982, 9.824], [1.318, 0.703, 9.853], [3.702, 0.657, 9.901], [0.009, 7.265, 9.907], [2.511, 7.233, 9.902], [0.011, 2.904, 9.937], [0.023, 1.235, 11.1], [0.081, 5.444, 11.149], [2.536, 4.546, 11.194], [2.439, 1.659, 11.237], [3.728, 7.676, 11.312], [0.049, 3.273, 12.534], [3.753, 5.528, 13.11], [3.795, 0.988, 13.153], [1.232, 6.213, 13.325], [1.218, 0.248, 13.362], [2.515, 3.234, 13.868], [3.862, 7.606, 14.61], [0.064, 1.878, 15.317], [2.606, 1.065, 15.314], [2.602, 5.423, 15.311], [0.053, 4.626, 15.312], [1.28, 7.601, 16.003], [2.709, 3.251, 16.738], [3.941, 6.225, 17.434], [1.387, 5.427, 17.434], [1.385, 1.065, 17.426], [3.931, 0.254, 17.423], [0.128, 3.245, 18.132], [1.472, 7.619, 18.87]]}, "structure_relaxed_in_r2scan": {"lattice_angstrom": [[5.035, 0.0, 0.0], [0.0, 8.722, 0.0], [-0.942, 3.628, 34.804]], "species": ["Ta", "Ta", "Ni", "Ni", "Ta", "Ta", "Ta", "Ta", "Ni", "Ni", "O", "O", "O", "O", "O", "O", "O", "O", "C", "C", "C", "C", "C", "C", "C", "C", "C", "C", "C", "C", "C", "C", "C", "C", "C", "C", "C", "C", "C", "C", "C", "C", "C", "C", "C", "C", "C", "C", "C", "C", "C", "C", "C", "C", "C", "C", "C", "C", "C", "C", "C", "C", "C", "C", "C", "C", "C", "C", "C", "C", "C", "C", "C", "C", "C", "C", "C", "C", "C", "C", "C", "C", "C", "C", "C", "C", "C", "C", "C", "C", "C", "C", "C", "C", "C", "C", "C", "C", "C", "C", "C", "C", "C", "C", "C", "C", "C", "C", "C", "C", "C", "C", "C", "C", "C", "C", "C", "C", "C", "C", "C", "C", "C", "C", "C", "C", "C", "C", "C", "C", "C", "C", "C", "C", "C", "C", "C", "C", "C", "C", "C", "C", "C", "C", "C", "C", "C", "C", "C", "C", "C", "C", "C", "C", "C", "C", "C", "C", "C", "C", "C", "C", "C", "C", "C", "C", "C", "C", "C", "C", "C", "C", "C", "C", "C", "C", "C", "C", "O", "O", "O", "O", "O", "O", "O", "O", "Ni", "Ni", "Ta", "Ta", "Ta", "Ta", "Ni", "Ni", "Ta", "Ta", "Ta", "Ta", "Ta", "Ni", "Ni", "Ta", "Ta", "Ta", "Ta", "Ni", "Ni", "Ta", "Ta", "Ta"], "cartesian_positions_angstrom": [[3.825, 7.012, -15.412], [3.805, 1.034, -15.373], [1.232, 6.243, -15.238], [1.276, 1.705, -15.165], [4.997, 3.971, -14.614], [1.281, 8.285, -13.391], [2.593, 5.571, -13.324], [2.495, 2.694, -13.273], [4.976, 1.78, -13.157], [5.018, 6.008, -13.143], [5.038, 4.362, -11.993], [2.521, 0.052, -11.976], [5.015, 0.002, -11.968], [1.33, 6.597, -11.978], [3.718, 6.559, -11.925], [2.496, 4.277, -11.88], [1.262, 2.185, -11.856], [3.742, 2.197, -11.869], [5.032, 4.367, -10.608], [2.515, 0.013, -10.578], [-0.0, 0.002, -10.566], [3.769, 6.53, -10.544], [1.272, 6.549, -10.545], [2.516, 4.344, -10.498], [1.251, 2.178, -10.487], [3.781, 2.18, -10.494], [0.001, 7.267, -10.05], [1.254, 5.087, -10.041], [3.776, 0.723, -10.03], [2.519, 7.278, -10.036], [1.257, 0.72, -10.018], [3.78, 5.082, -10.024], [-0.001, 2.916, -10.008], [2.516, 2.902, -9.977], [0.001, 7.265, -8.494], [3.777, 0.716, -8.482], [2.517, 7.268, -8.488], [1.254, 5.095, -8.488], [1.257, 0.717, -8.478], [3.778, 5.088, -8.481], [5.034, 2.918, -8.471], [2.516, 2.906, -8.456], [5.034, 1.453, -7.969], [2.516, 5.815, -7.968], [5.034, 5.816, -7.967], [2.518, 1.447, -7.964], [3.776, 3.638, -7.954], [3.777, 7.988, -7.971], [1.257, 3.642, -7.959], [1.258, 7.989, -7.969], [5.034, 1.455, -6.426], [3.775, 3.634, -6.419], [2.519, 5.816, -6.423], [2.518, 1.451, -6.426], [5.038, 5.816, -6.423], [1.256, 3.635, -6.421], [3.78, 7.996, -6.426], [1.26, 7.998, -6.426], [3.778, 6.544, -5.913], [1.26, 6.545, -5.913], [0.002, 8.724, -5.91], [2.52, 0.0, -5.909], [5.034, 4.362, -5.908], [1.259, 2.179, -5.909], [2.516, 4.361, -5.908], [3.776, 2.179, -5.907], [3.777, 6.543, -4.37], [1.26, 6.542, -4.371], [5.038, 4.366, -4.368], [1.26, 2.183, -4.367], [2.518, 8.72, -4.367], [2.52, 4.364, -4.367], [0.001, -0.0, -4.367], [3.778, 2.182, -4.365], [3.779, 5.09, -3.853], [1.261, 5.09, -3.854], [0.001, 7.268, -3.855], [3.777, 0.727, -3.855], [2.518, 7.267, -3.854], [1.259, 0.728, -3.856], [0.001, 2.912, -3.854], [2.518, 2.91, -3.854], [3.777, 5.088, -2.313], [1.259, 5.088, -2.313], [0.0, 7.268, -2.313], [3.777, 0.727, -2.313], [2.518, 7.268, -2.313], [1.259, 0.727, -2.313], [0.0, 2.907, -2.313], [2.518, 2.907, -2.313], [0.0, 5.814, -1.799], [2.518, 5.814, -1.799], [1.259, 7.995, -1.799], [0.0, 1.454, -1.799], [3.777, 7.995, -1.799], [2.518, 1.454, -1.799], [1.259, 3.634, -1.799], [3.777, 3.634, -1.799], [0.0, 5.814, -0.257], [2.518, 5.814, -0.257], [1.259, 7.995, -0.257], [0.0, 1.454, -0.257], [3.777, 7.995, -0.257], [2.518, 1.454, -0.257], [1.259, 3.634, -0.257], [3.777, 3.634, -0.257], [1.259, 6.541, 0.257], [3.777, 6.541, 0.257], [2.518, 8.722, 0.257], [1.259, 2.18, 0.257], [0.0, 0.0, 0.257], [3.777, 2.18, 0.257], [2.518, 4.361, 0.257], [0.0, 4.361, 0.257], [1.259, 6.541, 1.799], [3.777, 6.541, 1.799], [2.518, 8.722, 1.799], [1.259, 2.18, 1.799], [0.0, 0.0, 1.799], [3.777, 2.18, 1.799], [2.518, 4.361, 1.799], [0.0, 4.361, 1.799], [2.518, 7.268, 2.313], [0.0, 7.268, 2.313], [3.777, 0.727, 2.313], [2.518, 2.907, 2.313], [1.259, 0.727, 2.313], [0.0, 2.907, 2.313], [3.777, 5.088, 2.313], [1.259, 5.088, 2.313], [2.517, 7.27, 3.855], [0.001, 7.27, 3.856], [3.776, 0.726, 3.855], [2.518, 2.904, 3.853], [1.258, 0.727, 3.857], [0.0, 2.906, 3.852], [3.778, 5.087, 3.855], [1.258, 5.089, 3.853], [1.259, 3.632, 4.363], [3.777, 3.63, 4.365], [5.034, 1.453, 4.368], [3.777, 7.996, 4.37], [2.518, 5.817, 4.366], [0.001, 5.816, 4.37], [1.259, 7.997, 4.372], [2.518, 1.451, 4.373], [1.257, 3.632, 5.898], [3.776, 3.628, 5.903], [2.515, 5.819, 5.905], [3.776, 7.996, 5.913], [-0.001, 1.451, 5.912], [5.034, 5.814, 5.913], [1.256, 7.998, 5.917], [2.517, 1.451, 5.918], [2.516, 4.362, 6.403], [-0.001, 4.349, 6.418], [1.257, 6.548, 6.428], [2.517, 8.718, 6.434], [3.775, 6.547, 6.422], [1.254, 2.182, 6.424], [3.78, 2.175, 6.431], [5.032, 8.723, 6.437], [2.518, 4.363, 7.923], [-0.001, 4.35, 7.955], [3.778, 6.548, 7.963], [1.257, 6.545, 7.976], [1.255, 2.184, 7.968], [2.514, 8.711, 7.981], [3.779, 2.18, 7.983], [-0.004, 8.723, 7.994], [3.782, 5.089, 8.431], [1.253, 5.087, 8.438], [2.518, 2.922, 8.443], [3.761, 0.718, 8.49], [1.264, 0.736, 8.49], [5.034, 7.267, 8.512], [2.52, 7.255, 8.523], [0.001, 2.898, 8.552], [3.771, 5.083, 9.8], [1.292, 5.07, 9.813], [2.538, 2.99, 9.825], [1.315, 0.708, 9.871], [3.704, 0.67, 9.924], [0.018, 7.266, 9.913], [2.515, 7.215, 9.92], [-0.004, 2.904, 9.937], [0.016, 1.258, 11.089], [0.058, 5.488, 11.101], [2.538, 4.573, 11.217], [2.441, 1.696, 11.269], [3.754, 7.704, 11.338], [0.036, 3.296, 12.557], [3.757, 5.563, 13.11], [3.8, 1.024, 13.183], [1.228, 6.234, 13.318], [1.207, 0.255, 13.357], [2.483, 3.268, 13.881], [3.868, 7.638, 14.608], [0.108, 1.896, 15.313], [2.652, 1.096, 15.335], [2.649, 5.441, 15.33], [0.09, 4.65, 15.297], [1.308, 7.623, 15.978], [2.781, 3.272, 16.771], [3.999, 6.244, 17.452], [1.44, 5.454, 17.419], [1.437, 1.077, 17.413], [3.981, 0.277, 17.436], [0.221, 3.257, 18.142], [1.606, 7.627, 18.867]]}}], "notes_on_the_results": {"notes": ["the search could add or remove atoms at the chemical potentials given, as if from a reservoir, and the interface energy includes what that gained; had the two crystals been their only source, with pure elements left over, the same cells would give −3.99 J/m², or less if those elements reacted in turn"]}, "run_times": ["structure search with the learned potential PET-MAD, 2 runs (108 to 210 atoms): 1,024 to 1,549 s each on 16 vCPUs (AMD EPYC).", "r²SCAN relaxation in our DFT code (210 atoms): 543 s on 16 vCPUs (AMD EPYC).", "r²SCAN single point in our DFT code (210 atoms): 1,539 s on 16 vCPUs (Intel Xeon)."]}